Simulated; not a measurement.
{"formula": "MnCm6Si2S14", "space_group": "P3", "property": "band gap", "method": {"name": "HSE06, without phonons or spin–orbit coupling, but for the values that name the coupling", "program": "dft", "known_error": "We have no test on such magnets, and in our tests on four magnetic dioxides of actinides HSE06 missed the measured gap by 0.3 eV on average."}, "notes": ["Whether the gap is direct is judged in the zone of the magnetic cell, which is twice as large as the crystal's primitive cell and folds its bands.", "Excitations within a partly filled d shell can absorb light far below this gap.", "That is with the moments along c, and is only an estimate, since a magnet's band edges may be other states in the two methods.", "The remaining notes are on the crystal's structure and ground state.", "Nearly all the compounds of Cm from which the hull is built are copies of like elements' compounds, so a missing competing phase is likelier than usual.", "r²SCAN can choose the wrong magnetic order, or give one to a crystal that really has none."], "values": {"band_gap_eV": 2.57, "gap_type": "indirect", "least_direct_gap_eV": 2.64, "band_gap_with_spin_orbit_eV": 2.55}, "structure": {"cell": {"a": 10.06, "c": 5.696}, "sites": [["Mn", "1a", 0, 0, 0.0067], ["Cm", "3d", 0.1254, 0.3571, 0.2434], ["Cm", "3d", 0.3568, 0.2312, 0.7374], ["Si", "1b", "1/3", "2/3", 0.6573], ["Si", "1c", "2/3", "1/3", 0.1492], ["S", "1b", "1/3", "2/3", 0.0246], ["S", "1c", "2/3", "1/3", 0.5171], ["S", "3d", 0.0882, 0.2472, 0.7707], ["S", "3d", 0.1105, 0.5877, 0.5119], ["S", "3d", 0.247, 0.1612, 0.2513], ["S", "3d", 0.5228, 0.1102, 0.0055]], "relaxed_in": "r²SCAN", "starting_structure": "a guess, made by putting other elements into another crystal's structure, with its cell estimated from like compounds, by learned potentials and a fit to DFT's volumes"}, "ground_state": {"method": "r²SCAN", "program": "dft", "energy_above_hull_meV_per_atom": 0, "band_gap_eV": 1.74, "band_gap_with_spin_orbit_eV": 1.73, "magnetic_order": "antiferromagnetic"}, "notes_on_the_results": {"notes": ["The gap with spin–orbit coupling is HSE06's, less the 0.02 eV that the coupling takes from the gap in r²SCAN on this structure."]}, "run_times": {"this_property": ["HSE06 single point with band energies (46 atoms, 9 k-points, bands at 3 k-points, spin-polarised): 18 min on 32 vCPUs (Intel Xeon)."]}}